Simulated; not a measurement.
{"formula": "La5Ti4O15", "space_group": "P2_1/c", "property": "phonon spectrum", "method": {"name": "harmonic phonons by finite displacements in r²SCAN+U", "program": "Our DFT code for the forces and phonopy 4.13 for the interpolation, with our own scripts for the force constants and sums", "known_error": "In our tests of r²SCAN, 11 of 136 crystals with a measured structure had an imaginary mode, and in 7 crystals whose lowest mode was at 20i to 73i cm⁻¹, VASP's lay within 9 cm⁻¹ of it."}, "notes": ["The force constants are from frozen waves at 8 distinct wavevectors, on a superlattice that is at least 11 Å across.", "The zone's boundary is listed only where a wave doubles the cell.", "The dispersion's lines are in the reciprocal axes of the conventional cell, and run from Γ up to the wave that doubles the primitive cell. A point with * is interpolated, which is least sure for the lowest branches, and can make a real mode imaginary. Without the LO–TO splitting, its longitudinal modes may be too low at ζ = 0, and any interpolated point is less sure. Only the lowest and the highest modes are listed, and … stands for the rest.", "A negative frequency is an imaginary one.", "Wavevectors q are in the reciprocal axes of the conventional cell.", "The remaining notes are on the crystal's structure and ground state.", "A real form can lie above another if it is made at high pressure or temperature. DFT can also misrank two forms, as r²SCAN puts rutile above anatase, and hcp Co above bcc.", "r²SCAN+U can choose the wrong magnetic order, or give one to a crystal that really has none.", "A U can give moments to a compound with one d electron that really has none, as it does the metal SrVO₃, and VO₂, whose ions really pair."], "caution": "Some of these results are doubtful; see the notes after them.", "structure": {"cell": {"a": 9.61, "b": 5.522, "c": 22.304, "beta": 90.04}, "sites": [["La", "4e", 0.071, 0.2466, 0.2897], ["La", "4e", 0.0865, 0.2469, 0.6089], ["La", "4e", 0.2501, 0.7402, 0.4975], ["La", "4e", 0.4045, 0.2453, 0.7172], ["La", "4e", 0.4182, 0.2458, 0.3918], ["Ti", "4e", 0.0825, 0.249, 0.4485], ["Ti", "4e", 0.2504, 0.7457, 0.342], ["Ti", "4e", 0.2532, 0.7461, 0.6581], ["Ti", "4e", 0.4177, 0.2484, 0.051], ["O", "2a", 0, 0, 0], ["O", "2b", 0.5, 0, 0], ["O", "2c", 0, 0, 0.5], ["O", "2d", 0.5, 0, 0.5], ["O", "4e", 0.0774, 0.7073, 0.8025], ["O", "4e", 0.0855, 0.7188, 0.1024], ["O", "4e", 0.1429, 0.5432, 0.4032], ["O", "4e", 0.1571, 0.0066, 0.197], ["O", "4e", 0.1785, 0.0094, 0.6994], ["O", "4e", 0.1828, 0.032, 0.3958], ["O", "4e", 0.2508, 0.2492, 0.4994], ["O", "4e", 0.3005, 0.0503, 0.8063], ["O", "4e", 0.3171, 0.5173, 0.5933], ["O", "4e", 0.3522, 0.0102, 0.6069], ["O", "4e", 0.369, 0.5329, 0.805], ["O", "4e", 0.4036, 0.7052, 0.4035], ["O", "4e", 0.4259, 0.6922, 0.696]], "relaxed_in": "r²SCAN+U (U = 1.4 eV on Ti)", "starting_structure": "a measured one from the Crystallography Open Database"}, "values": {"has_imaginary_modes": null, "most_imaginary_frequency_cm-1": null, "most_imaginary_at": null, "highest_frequency_cm-1": null, "optical_frequencies_at_gamma_cm-1": null, "frequencies_at_zone_boundary_cm-1": null, "dispersion_cm-1": null, "density_of_states": null, "mean_frequency_cm-1": null, "zero_point_energy_meV_per_atom": null, "vibrational_entropy_J_per_K_mol_atoms": null, "isochoric_heat_capacity_J_per_K_mol_atoms": null}, "ground_state": {"method": "r²SCAN+U", "program": "our DFT code", "energy_above_hull_meV_per_atom": 43, "magnetic_order": "ferromagnetic", "kind_of_order_is_decided_in_this_method": false}, "notes_on_the_results": {"notes": ["With so small a gap the electrons are smeared by 0.15 eV, as a metal's are, which can put some of them across it.", "The band gap in r²SCAN+U is too small for Born charges, so the LO–TO splitting is left out near Γ, and the top of each band of modes may be too low. So may the highest frequency, and any gap between the bands may be too wide or not be real.", "There are imaginary modes at 8 of the 8 wavevectors that were calculated. The lowest calculated mode is 755i cm⁻¹ at q = (0, 1/2, 0). It has 93% of its kinetic energy on O. O moves furthest. So the crystal, as calculated, would distort at 0 K.", "The sums over the modes don't count as values, since they need every mode to be real. With every imaginary mode, which is 3.4% of all, taken as a real one of the same size, the sums over the zone give a mean frequency of 312 cm⁻¹, a zero-point energy of 58.0 meV per atom, and at 298 K an entropy of 23.2 and a heat capacity of 20.1 J/(K·mol of atoms). The lowest gap in the spectrum runs from 695 to 711 cm⁻¹.", "With a Hubbard U, so large an imaginary mode probably means that the electrons' calculated state is itself unstable, or nearly so, to an order of charges or orbitals that its cell or symmetry leaves out. It then doesn't show that the real crystal distorts. So none of its frequencies counts as a value.", "The forces are those of its calculated ferromagnetic order at 0 K.", "The remaining notes are on the crystal's structure and ground state.", "The crystal's relaxation began in space group P-3c1 with 48 atoms in the primitive cell, and didn't keep that symmetry.", "Another structure of this formula, one built by analogy with a form of BaLa₄Ti₄O₁₅, in space group P2_1/c too but with its atoms arranged differently, lies 37 meV per atom below the crystal."]}, "run_times": {"this_property": ["Our DFT code, r²SCAN+U single point (96 atoms, 48 k-points, spin-polarised): 5.5 min on 16 vCPUs (AMD EPYC).", "Our DFT code, r²SCAN+U single point, 531 runs (spin-polarised): from 7.0 min (96 atoms, 48 k-points) to 50 min (192 atoms, 24 k-points) on 32 vCPUs, summing to 158 h.", "Our DFT code, r²SCAN+U single point, 129 runs (192 atoms, 24 k-points, spin-polarised): 13 to 34 min each on 32 vCPUs, summing to 46 h.", "phonopy, phonon spectrum and thermal properties from given force constants (96 atoms): 15 s on 4 vCPUs (AMD EPYC).", "phonopy, phonon density of states from given force constants (96 atoms): 4 s on 4 vCPUs (AMD EPYC).", "phonopy, phonon dispersion from given force constants (96 atoms): 4 s on 4 vCPUs (AMD EPYC).", "Together these used 6541 vCPU-hours."]}}